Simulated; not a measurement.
{"material": "amorphous LaAlO₃", "defect": "interstitial Cl", "method": "These results are calculated by density functional theory, in the hybrid HSE06 unless a key names another functional. The film is modelled by 6 periodic cells, with no surface, which were chosen from 8 for a low energy and a wide gap. First the learned potential PET-MAD-S 1.6 quenched them from the melt at about 60 K/ps, with springs to keep hot anions from pairing. r²SCAN then aged each by keeping whichever of over 100 local disturbances lowered it, and r²SCAN+rVV10 relaxed it to zero stress. Plain r²SCAN then relaxed its atoms once more. Each site is a random hollow of a cell. The film only relaxes about the defect, and isn't melted or annealed with it, so an impurity that was there during growth may be bonded otherwise. The search can move the defect by a bond or more, and to another place at each charge. Our plane-wave PAW DFT code relaxed each charge at fixed volume and spin, first in r²SCAN (500 eV) from distorted starts and from the neighbouring charges' structures, and then in HSE06 (450 eV) from the best of those, at the k-point (¼, ¼, ¼), with Γ too for the band edges. Spin–orbit coupling and zero-point motion are left out. Charged cells have Kumagai and Oba's correction, and vertical levels that of Gake et al., both in our own code, with the film's dielectric constants from perturbation theory in r²SCAN, at Γ in one to three of its cells.", "known_error": "In our tests, mostly on vacancies, H and main-group guests in oxides and nitrides, a site's thermodynamic level in HSE06 moved by 0.05 eV in VASP at the same structures (root mean square), by 0.2 in a cell four times as large, and by 0.2 with 60% more starts, which moved a mean of six sites by 0.1. Most hardly moved, and a few by 1 eV or more. Those starts moved HSE06's vertical levels by 0.4 eV, and formation energies in both HSE06 and r²SCAN by 0.2, apart from two sites in Si₃N₄. Where we compared them, HSE06's gaps of such cells lay from about 1.5 eV under measured ones (SiO₂ and AlN) to about 1 over (Nb₂O₅), so whether a level near an edge is in a real film's gap isn't settled.", "check_against_measurements": "In HSE06, eleven vertical levels in amorphous oxides were 0.9 eV from measured absorption, photoemission and detrapping energies (root mean square), which misses our bar of 0.6, though an absorption also has the attraction that these leave out. The error in a change was 1.2 eV, against 2.1 for predicting none. HSE06's thermodynamic levels in two silicate glasses failed against redox potentials in melts: under 80% of pairs were in order, and changes were worse than predicting none. A melt compensates each charge and these cells don't, and the errors follow the defect's charge, by about 1 eV for each unit.", "definitions": "A level is the Fermi level at which two relaxed charges are equal in energy, whatever barrier lies between them. A vertical level keeps the atoms of its first charge, and has no attraction between electron and hole. Each method's edges are its own highest filled and lowest empty levels of the same cell with nothing added. They can be tail states, and they and the film's own traps can lie on the miscoordinated atoms that a fast quench leaves. U is the level at which a charge gains an electron less that at which it loses one. It is given only at sites where every carrier is on or beside the defect, so its mean needn't be the difference of the mean levels. A carrier counts as spread if under about half of it lies in a sphere of 15 atoms' volume. So small a cell can't hold a shallow, hydrogen-like state. A state with no unpaired electron is spin-restricted. Each method has its own state of each charge, which is the lowest that it found, except that one with a spread carrier has to be 0.7 eV lower to count, and one with a carrier trapped elsewhere 0.5 eV. Charges that weren't tried can be lower, as the film itself can trap further carriers. A bond is any contact within 0.45 Å of the covalent radii's sum that no third atom bridges at over 80°. Formation energies have the Fermi level at the method's own valence edge, and exchange atoms with Cl₂ molecules. They leave out what the glass itself gained, where undoing the defect shows a gain. An atom's spin or share is that in its Voronoi cell.", "charges_tried": ["+1", "0", "−1"], "site": "3 of 6", "place_angstrom": [6.89, 8.83, 4.69], "the_host_cells_atoms_by_number_of_bonds_in_r2scan": {"Al": {"4": 19, "5": 2}, "La": {"6": 5, "7": 14, "8": 1, "9": 1}, "O": {"3": 23, "4": 38, "5": 2}}, "structure_before_relaxing_made_from_the_r2scan_host": {"lattice_angstrom": [[11.332, 0.289, -0.009], [0.288, 11.696, -0.043], [-0.014, -0.048, 11.391]], "positions_angstrom": {"Al1": [4.22, 6.89, 7.41], "Al2": [6.36, 9.76, 7.39], "Al3": [9.14, 10.61, 2.64], "Al4": [6.61, 5.69, 11.42], "Al5": [6.02, 2.15, 4.17], "Al6": [5.39, 3.03, 1.18], "Al7": [9.27, 9.07, 5.25], "Al8": [6.73, 0.78, 8.24], "Al9": [10.69, 9.24, 0.41], "Al10": [2.46, 10.74, 2.76], "Al11": [7.41, 11.11, 5.25], "Al12": [1.83, 2.21, 9.28], "Al13": [9.64, 5.77, 4.71], "Al14": [2.27, 3.76, 0.57], "Al15": [2.52, 9.67, 0.08], "Al16": [8.37, 2.14, 6.21], "Al17": [7.69, 10.4, 10.29], "Al18": [0.33, 8.42, 3.4], "Al19": [1.83, 5.72, 2.81], "Al20": [10.42, 1.6, 8.35], "Al21": [4.08, 7.48, 1.73], "La22": [7.16, 7.53, 2.71], "La23": [0.74, 7.24, 6.71], "La24": [10.28, 5.28, 1.05], "La25": [4.07, 8.84, 4.82], "La26": [1.41, 10.44, 8.62], "La27": [11.18, 1.09, 0.65], "La28": [5.16, 8.24, 10.09], "La29": [1.58, 6.44, 10.12], "La30": [5.7, 11.02, 2.06], "La31": [7.32, 6.85, 6.57], "La32": [8.86, 7.44, 9.9], "La33": [4.57, 4.0, 8.62], "La34": [3.71, 0.55, 6.22], "La35": [1.33, 3.65, 6.16], "La36": [4.19, 0.34, 10.24], "La37": [10.05, 4.83, 7.87], "La38": [11.36, 0.13, 5.2], "La39": [4.44, 5.01, 4.81], "La40": [2.5, 2.06, 3.14], "La41": [8.19, 2.7, 10.36], "La42": [8.75, 2.63, 3.09], "O43": [0.9, 5.41, 8.15], "O44": [11.14, 5.66, 5.6], "O45": [5.4, 5.62, 7.05], "O46": [6.68, 6.4, 9.81], "O47": [0.99, 8.23, 8.74], "O48": [1.59, 5.32, 1.06], "O49": [2.4, 3.65, 10.2], "O50": [7.17, 2.9, 5.22], "O51": [5.68, 11.31, 8.11], "O52": [2.44, 10.52, 6.48], "O53": [1.12, 2.66, 1.25], "O54": [5.78, 10.42, 5.69], "O55": [2.11, 4.34, 3.9], "O56": [7.66, 9.73, 2.36], "O57": [4.38, 2.38, 4.61], "O58": [1.89, 9.23, 3.41], "O59": [7.91, 9.44, 6.34], "O60": [3.21, 10.84, 1.17], "O61": [9.77, 1.91, 5.15], "O62": [5.22, 8.37, 7.45], "O63": [3.37, 9.92, 9.95], "O64": [4.96, 8.77, 2.56], "O65": [3.75, 3.53, 1.46], "O66": [8.91, 7.47, 4.58], "O67": [0.89, 0.22, 2.89], "O68": [9.0, 2.55, 7.82], "O69": [10.5, 9.46, 2.22], "O70": [1.67, 1.52, 5.32], "O71": [3.71, 6.55, 9.04], "O72": [6.22, 3.98, 11.37], "O73": [3.38, 6.54, 3.02], "O74": [3.4, 4.09, 6.66], "O75": [10.83, 7.5, 11.33], "O76": [9.23, 0.47, 2.06], "O77": [9.17, 9.74, -0.37], "O78": [10.13, 1.41, 10.04], "O79": [1.7, 0.75, 10.23], "O80": [11.07, 11.86, 7.42], "O81": [11.04, 9.12, 5.07], "O82": [8.59, 5.1, 5.97], "O83": [5.89, 6.99, 4.61], "O84": [8.08, 6.33, 0.85], "O85": [9.42, 4.93, 10.08], "O86": [7.49, 0.6, 6.64], "O87": [9.46, 3.07, 0.93], "O88": [0.76, 9.86, 11.37], "O89": [0.43, 2.48, 8.23], "O90": [7.25, 9.23, 8.97], "O91": [6.58, 0.5, 3.95], "O92": [6.18, 2.37, 8.69], "O93": [3.1, 7.04, 6.08], "O94": [3.8, 11.29, 3.76], "O95": [7.56, 0.32, 9.71], "O96": [3.06, 8.03, 0.41], "O97": [5.42, 6.73, 0.87], "O98": [9.02, 10.65, 4.44], "O99": [5.25, 1.35, 0.69], "O100": [0.45, 6.73, 3.13], "O101": [9.46, 4.92, 3.2], "O102": [3.29, 1.79, 8.36], "O103": [9.52, 7.13, 7.76], "O104": [6.15, 10.3, -0.23], "O105": [6.32, 3.06, 2.68], "Cl106": [6.89, 8.83, 4.69]}}, "gap_in_hse06_ev": 5.32, "gap_in_r2scan_ev": 4.25, "levels": [{"charges": "+1/0", "above_valence_edge_in_hse06_ev": 2.17, "below_conduction_edge_in_hse06_ev": 3.15, "above_valence_edge_in_r2scan_ev": 1.32, "notes_on_hse06": ["Here a carrier lies mainly on the film's atoms beyond the defect's first neighbours at charge +1, in a trap that the film has anyway or that the defect made."]}, {"charges": "0/−1", "above_valence_edge_in_hse06_ev": 1.71, "below_conduction_edge_in_hse06_ev": 3.61, "above_valence_edge_in_r2scan_ev": 0.86, "notes_on_hse06": ["Here the spin changes on the atoms beside the Cl, and hardly on the Cl itself."]}, {"charges": "+1/−1", "above_valence_edge_in_hse06_ev": 1.94, "below_conduction_edge_in_hse06_ev": 3.38, "above_valence_edge_in_r2scan_ev": 1.09, "notes_on_hse06": ["Here a carrier lies mainly on the film's atoms beyond the defect's first neighbours at charge +1, in a trap that the film has anyway or that the defect made."]}], "vertical_levels": [{"from_charge": "0", "to_charge": "−1", "above_valence_edge_in_hse06_ev": 3.73, "below_conduction_edge_in_hse06_ev": 1.59}], "states_in_hse06": [{"charge": "+1", "unpaired_electrons": 0, "carriers": "some trapped elsewhere in the film", "lowest_of_the_charges_tried_at_fermi_levels": "below 1.94 eV", "formation_energy_in_hse06_ev": -0.1, "formation_energy_in_r2scan_ev": 0.48, "correction_included_in_hse06_ev": 0.29, "bonds_of_the_added_Cl": "La at 2.71, La at 2.78, La at 2.78, La at 2.96 Å", "new_bonds_between_anions": ["O83–O101 at 1.49 Å"], "trapped_pairs": [{"what": "two holes, in a new bond", "mainly_on": [{"atom": "O83", "from_the_added_atom_angstrom": 3.7, "bonds": "O at 1.49, Al at 1.94, La at 2.50, La at 2.61, La at 2.98 Å"}, {"atom": "O101", "from_the_added_atom_angstrom": 5.0, "bonds": "O at 1.49, Al at 1.90, La at 2.47, La at 2.55 Å"}]}], "other_minima": [{"uncorrected_energy_over_this_in_hse06_ev": 0.73, "unpaired_electrons": 0, "carriers": "on or beside the defect"}], "unpaired_electrons_tried_in_either_method": [0, 2], "starts": {"HSE06": 3, "r²SCAN": 22}, "largest_force_ev_per_angstrom": 0.017, "relaxed_positions_of_atoms_that_moved_over_0.15_angstrom": {"La22": [7.43, 7.71, 2.4], "La25": [3.86, 9.06, 4.91], "La31": [7.37, 6.8, 6.96], "La35": [1.16, 3.62, 6.1], "La39": [4.24, 4.84, 4.85], "O56": [7.68, 9.87, 2.2], "O74": [3.24, 3.99, 6.67], "O83": [8.88, 5.19, 3.07], "O84": [8.13, 6.4, 0.67], "O97": [5.54, 6.82, 0.82], "O101": [10.17, 4.57, 3.46], "Cl106": [5.96, 7.0, 4.57]}}, {"charge": "0", "unpaired_electrons": 1, "carriers": "on or beside the defect", "formation_energy_in_hse06_ev": 2.07, "formation_energy_in_r2scan_ev": 1.8, "bonds_of_the_added_Cl": "La at 2.73, La at 2.75, La at 2.76, La at 2.90 Å", "atoms_with_most_spin": [{"atom": "O83", "spin": 0.88, "from_the_added_atom_angstrom": 2.5, "bonds": "La at 2.41, La at 2.46 Å"}], "other_minima": [{"uncorrected_energy_over_this_in_hse06_ev": -0.07, "unpaired_electrons": 1, "carriers": "some trapped elsewhere in the film"}], "unpaired_electrons_tried_in_either_method": [1], "starts": {"HSE06": 2, "r²SCAN": 22}, "largest_force_ev_per_angstrom": 0.028, "relaxed_positions_of_atoms_that_moved_over_0.15_angstrom": {"Al13": [9.51, 5.76, 4.78], "La22": [7.29, 7.54, 2.49], "La25": [3.73, 9.2, 4.99], "La31": [7.36, 6.82, 7.02], "La34": [3.74, 0.81, 6.26], "O46": [6.74, 6.34, 9.67], "O50": [7.25, 2.79, 5.12], "O54": [5.66, 10.5, 5.8], "O57": [4.44, 2.43, 4.48], "O58": [1.76, 9.37, 3.48], "O62": [5.15, 8.4, 7.58], "O74": [3.44, 3.83, 6.61], "O82": [8.5, 5.14, 6.11], "O83": [6.35, 5.44, 3.37], "O91": [6.46, 0.39, 3.97], "O93": [2.96, 7.18, 6.16], "O97": [5.46, 6.81, 0.71], "O99": [5.1, 1.33, 0.66], "O105": [6.46, 2.8, 2.51], "Cl106": [5.86, 7.46, 4.83]}}, {"charge": "−1", "unpaired_electrons": 0, "lowest_of_the_charges_tried_at_fermi_levels": "above 1.94 eV", "formation_energy_in_hse06_ev": 3.79, "formation_energy_in_r2scan_ev": 2.66, "correction_included_in_hse06_ev": -0.03, "bonds_of_the_added_Cl": "La at 2.71, La at 2.78, La at 2.79, La at 2.94 Å", "unpaired_electrons_tried_in_either_method": [0], "starts": {"HSE06": 1, "r²SCAN": 13}, "largest_force_ev_per_angstrom": 0.01, "relaxed_positions_of_atoms_that_moved_over_0.15_angstrom": {"Al13": [9.7, 5.67, 4.55], "La22": [7.59, 7.55, 2.48], "La25": [3.91, 9.06, 4.91], "La31": [7.47, 6.68, 6.72], "La33": [4.36, 3.95, 8.48], "La35": [0.77, 3.48, 5.61], "La39": [4.09, 4.8, 4.88], "La40": [2.61, 1.96, 2.98], "La42": [8.92, 2.76, 3.2], "O43": [0.81, 5.55, 8.37], "O44": [11.12, 5.89, 5.67], "O45": [5.29, 5.53, 6.97], "O50": [7.29, 2.81, 5.15], "O53": [1.29, 2.51, 1.14], "O55": [2.09, 4.25, 3.75], "O61": [9.9, 1.86, 5.31], "O70": [1.72, 1.44, 5.17], "O74": [2.98, 3.97, 6.59], "O76": [9.35, 0.55, 2.22], "O83": [8.79, 5.63, 2.97], "O84": [8.14, 6.46, 0.55], "O97": [5.52, 6.83, 0.83], "O101": [10.61, 4.18, 3.75], "Cl106": [5.87, 6.91, 4.47]}}]}